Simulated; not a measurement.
{"formula": "LaYCu2Ga2", "space_group": "P-3m1", "property": "plasma frequency and Fermi velocity", "method": {"name": "r²SCAN", "program": "The DFT code and BoltzTraP2 26.3.1", "known_error": "In our tests on 28 metals, its plasma frequencies missed the measured ones by 13% in the median and were mostly too high, most of all in the magnets Fe and FeSn, at 1.7 and 2.6 times the measured."}, "notes": ["BoltzTraP2 interpolated the bands from 523 irreducible k-points. The sums over the Fermi surface are at 300 K, without spin–orbit coupling. The plasma frequency is Drude's, unscreened. All electrons are taken to have one mean free path λ, which isn't calculated. Correlations that make electrons heavier are left out."], "structure": {"cell": {"a": 4.381, "c": 7.47}, "sites": [["La", "1a", 0, 0, 0], ["Y", "1b", 0, 0, 0.5], ["Cu", "2d", "1/3", "2/3", 0.2913], ["Ga", "2d", "1/3", "2/3", 0.7188]], "relaxed_in": "r²SCAN", "starting_structure": "a calculated one from the Alexandria database"}, "values": {"plasma_frequency_eV": 3.44, "rms_fermi_velocity_1e5_m_per_s": 4.07, "resistivity_times_mean_free_path_1e-16_ohm_m2": 18.4, "lowest_plasma_frequency_eV": 3.4, "highest_plasma_frequency_eV": 3.46, "resistivity_times_mean_free_path_along_best_axis_1e-16_ohm_m2": 17.0, "resistivity_times_mean_free_path_along_worst_axis_1e-16_ohm_m2": 19.2}, "ground_state": {"method": "r²SCAN", "program": "dft", "energy_above_hull_meV_per_atom": 15, "magnetic_order": "none"}, "notes_on_the_results": {"notes": ["The plasma frequency is 3.46 eV in the ab plane and 3.40 along c, with a root mean square of 3.44. On their own k-mesh, these sums have 0.57 states per eV and atom at the Fermi level.", "The resistivity times λ is 19.2 × 10⁻¹⁶ Ω m² in the ab plane and 17.0 along c, with a harmonic mean of 18.4."]}, "run_times": {"this_property": ["r²SCAN single point with band energies, 2 runs (6 atoms, 450 k-points): 12 s (bands at 82 k-points) and 20 s (bands at 211 k-points) on 4 vCPUs (AMD EPYC).", "r²SCAN single point with band energies, 3 runs (6 atoms, 450 k-points): from 10 s to 17 s (both of those: bands at 320 k-points) on 16 vCPUs, summing to 40 s.", "BoltzTraP2, band interpolation and Boltzmann transport, 3 runs (6 atoms, 6 bands): from 5 s (82 irreducible k-points) to 9 s (523 irreducible k-points) on 4 vCPUs (AMD EPYC), summing to 20 s.", "Together these used 14 vCPU-minutes."]}}